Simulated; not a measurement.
{"formula": "C7H3NO6U", "space_group": "P2_12_12_1", "property": "Bader charges", "method": {"name": "r²SCAN+rVV10, with Bader's analysis of the density", "program": "our DFT code", "known_error": "In our tests on over 100 crystals, our DFT code's and VASP's mean charges of an element differed by 0.01 e in the median, and by about 0.3 e at most, in perchlorates, where our DFT code's match a calculation with all the electrons."}, "notes": ["Sites are numbered by element in the order of the structure's list, and are given only where an element's atoms differ by 0.05 e or more.", "A Bader charge is not an oxidation state: in a salt it's usually smaller, and in an alloy it also counts how the atoms share the space.", "Our own script averages the atoms' charges, and gives any maximum of the density on a bond between two like atoms of a non-metal or metalloid to those atoms.", "The values leave out spin–orbit coupling.", "The remaining notes are on the crystal's structure and ground state.", "Where empty 5f levels set the gap, that in r²SCAN+rVV10 can be far narrower than a hybrid functional's, and we haven't tested it against measurement.", "With spin–orbit coupling a gap in r²SCAN+rVV10 is usually too narrow, so it needn't be nearer the real one than the gap without."], "caution": "The crystal's structure or ground state is in some doubt; see the notes after the results.", "structure": {"cell": {"a": 5.395, "b": 8.446, "c": 19.752}, "sites": [["U", "4a", 0.0448, 0.2365, 0.3735], ["C", "4a", 0.0002, 0.3026, 0.9347], ["C", "4a", 0.0166, 0.7116, 0.6238], ["C", "4a", 0.0917, 0.2672, 0.8169], ["C", "4a", 0.1257, 0.4459, 0.9318], ["C", "4a", 0.1508, 0.5596, 0.9895], ["C", "4a", 0.1701, 0.5106, 0.2585], ["C", "4a", 0.2127, 0.4122, 0.8186], ["O", "4a", 0.0528, 0.5277, 0.0457], ["O", "4a", 0.0778, 0.3756, 0.2676], ["O", "4a", 0.1765, 0.5814, 0.2026], ["O", "4a", 0.1818, 0.8675, 0.8513], ["O", "4a", 0.2289, 0.3164, 0.4766], ["O", "4a", 0.2235, 0.8496, 0.1081], ["N", "4a", 0.2296, 0.4987, 0.8749], ["H", "4a", 0.0831, 0.7659, 0.518], ["H", "4a", 0.0843, 0.2016, 0.7699], ["H", "4a", 0.1126, 0.5993, 0.6234]], "relaxed_in": "r²SCAN+rVV10", "starting_structure": "a measured one from the Crystallography Open Database"}, "values": {"mean_charges_e": {"U": 3.09, "C": 0.66, "O": -1.13, "N": -1.33, "H": 0.12}, "charges_of_unlike_sites_e": {"C1": 0.0, "C2": 0.01, "C3": 0.02, "C4": 0.56, "C5": 1.76, "C6": 1.75, "C7": 0.55, "O1": -1.25, "O2": -1.23, "O3": -1.25, "O4": -0.9, "O5": -1.22, "O6": -0.9}, "mean_basin_volumes_Å3": {"U": 14.8, "C": 9.0, "O": 16.8, "N": 12.8, "H": 6.2}}, "ground_state": {"method": "r²SCAN+rVV10", "program": "our DFT code", "energy_above_hull_meV_per_atom": 175, "magnetic_order": "none"}, "notes_on_the_results": {"notes": ["The basins leave out 7% of the cell, where the density is under 0.001 electrons per bohr³.", "The remaining notes are on the crystal's structure and ground state.", "The ground state's band edges weren't searched for again with spin–orbit coupling, so its gap with that may be too wide."]}, "run_times": {"this_property": ["Our DFT code, r²SCAN+rVV10 single point with Bader charges (72 atoms, 48 k-points): 97 s on 16 vCPUs (AMD EPYC)."]}}